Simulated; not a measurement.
{"series": "Fluorite oxides with 4 Gd on cation sites and 2 anion vacancies, in a cell of 32 formula units, as a (001) film at -2% strain", "what_changes": "the host", "about": "These values are gathered from the members' own records, and the series may have further members that aren't given here. A pair of members is compared in the methods that have both. The methods disagree on it if two put it in opposite orders, each by more than any stated margin, and it's otherwise too close to tell if one is within that margin. Signs are counted likewise. A percentage is null where the mean size is within the margin. Agreement between methods doesn't show that they're right.", "quantities": [{"quantity": "the monoclinic (P2₁/c) phase's energy over that of the polar phase in the film's named orientation, in meV per formula unit", "methods_and_checks": ["DFT, from structures that the learned potential PET-MAD proposed. Each semilocal functional has its own relaxations, and any other method is a single point on those of r²SCAN+rVV10. A film is a bulk cell, strained from its own composition's stress-free polar phase. This phase takes its lowest orientation on that plane in r²SCAN+rVV10, while the polar one that it's set against isn't turned. The other methods mostly keep that orientation, which needn't be their lowest. The nearest checks against measurements follow, for r²SCAN+rVV10. The tetragonal phase's energy over the monoclinic's at 0 K, against the heats of that change in hot HfO2 and ZrO2: 28% too high on 2 values (mark 30%); the change is 98% off. This missed our marks. Whether the dopants with which one lab found a high remanent polarisation (Y, La, Sr, Ba, Nd, Sm and Er) favour polar over monoclinic HfO2, at 6.25%, more than those with a low one (Al, Ga, In, Mg, Co and Ni): 42 of 42 pairs go the right way. This met our marks. The order within either group wasn't tested. Which way HfO2's phases move with more Y, Sr, Ba, Mg or Ce, against experiment: 5 of 6 go the right way. This met our marks. The wrong one is Mg's."], "members": [{"member": "Hf0.5Zr0.5O2", "r²SCAN": -11.3, "PBEsol": -9.4, "LDA": 5.8, "HSE06": -17.7}, {"member": "HfO2", "r²SCAN": -17.0, "PBEsol": -14.4, "LDA": -1.1, "HSE06": -20.6}, {"member": "ZrO2", "note": "No value, as the polar phase relaxed to a structure nearer to the tetragonal phase."}]}, {"quantity": "the tetragonal (P4₂/nmc) phase's energy over that of the polar phase in the film's named orientation, in meV per formula unit", "methods_and_checks": ["DFT, from structures that the learned potential PET-MAD proposed. Each semilocal functional has its own relaxations, and any other method is a single point on those of r²SCAN+rVV10. A film is a bulk cell, strained from its own composition's stress-free polar phase. This phase takes its lowest orientation on that plane in r²SCAN+rVV10, while the polar one that it's set against isn't turned. The other methods mostly keep that orientation, which needn't be their lowest. The nearest checks against measurements follow, for r²SCAN+rVV10. The tetragonal phase's energy over the monoclinic's at 0 K, against the heats of that change in hot HfO2 and ZrO2: 28% too high on 2 values (mark 30%); the change is 98% off. This missed our marks. Whether the dopants with which one lab found a high remanent polarisation (Y, La, Sr, Ba, Nd, Sm and Er) favour polar over monoclinic HfO2, at 6.25%, more than those with a low one (Al, Ga, In, Mg, Co and Ni): 42 of 42 pairs go the right way. This met our marks. The order within either group wasn't tested. Which way HfO2's phases move with more Y, Sr, Ba, Mg or Ce, against experiment: 5 of 6 go the right way. This met our marks. The wrong one is Mg's."], "members": [{"member": "Hf0.5Zr0.5O2", "note": "In r²SCAN+rVV10 the tetragonal cell is nearer to the cubic phase than to the tetragonal one. Its own record lists a doubt. The cell that is listed as tetragonal is so only on average. It has distorted with the cell's own period, and only 57% of the Hf and Zr that could have eight bonds keep them. An undistorted tetragonal phase would lie higher.", "r²SCAN": -27.9, "PBEsol": -33.8, "LDA": -51.0, "HSE06": -31.9}, {"member": "HfO2", "note": "Its own record lists a doubt. The cell that is listed as tetragonal is so only on average. It has distorted with the cell's own period, and only 57% of the Hf and Zr that could have eight bonds keep them. An undistorted tetragonal phase would lie higher.", "r²SCAN": -12.3, "PBEsol": -17.5, "LDA": -31.1, "HSE06": -21.1}, {"member": "ZrO2", "note": "No value, as the polar phase relaxed to a structure nearer to the tetragonal phase."}]}, {"quantity": "the best-oriented polar phase's energy over that of the polar phase in the film's named orientation, in meV per formula unit", "methods_and_checks": ["DFT, from structures that the learned potential PET-MAD proposed. Each semilocal functional has its own relaxations, and any other method is a single point on those of r²SCAN+rVV10. A film is a bulk cell, strained from its own composition's stress-free polar phase. This phase takes its lowest orientation on that plane in r²SCAN+rVV10, while the polar one that it's set against isn't turned. The other methods mostly keep that orientation, which needn't be their lowest. The nearest checks against measurements follow, for r²SCAN+rVV10. The tetragonal phase's energy over the monoclinic's at 0 K, against the heats of that change in hot HfO2 and ZrO2: 28% too high on 2 values (mark 30%); the change is 98% off. This missed our marks. Whether the dopants with which one lab found a high remanent polarisation (Y, La, Sr, Ba, Nd, Sm and Er) favour polar over monoclinic HfO2, at 6.25%, more than those with a low one (Al, Ga, In, Mg, Co and Ni): 42 of 42 pairs go the right way. This met our marks. The order within either group wasn't tested. Which way HfO2's phases move with more Y, Sr, Ba, Mg or Ce, against experiment: 5 of 6 go the right way. This met our marks. The wrong one is Mg's."], "members": [{"member": "Hf0.5Zr0.5O2", "r²SCAN+rVV10": -24.4, "r²SCAN": -23.5, "PBEsol": -23.0, "LDA": -24.0, "HSE06": -27.3}, {"member": "HfO2", "r²SCAN+rVV10": -24.8, "r²SCAN": -24.0, "PBEsol": -23.4, "LDA": -24.4, "HSE06": -31.9}, {"member": "ZrO2", "note": "No value, as the polar phase relaxed to a structure nearer to the tetragonal phase."}], "agreement": {"margin": 2.0, "all methods": {"on_each_member's_sign": {"agree": 2, "disagree": 0}, "on_each_pair's_order": {"agree": 0, "disagree": 0, "too_close_to_tell": 1}}, "r²SCAN against r²SCAN+rVV10": {"on_each_member's_sign": {"agree": 2, "disagree": 0}, "on_each_pair's_order": {"agree": 0, "disagree": 0, "too_close_to_tell": 1}, "mean_difference": 0.85, "mean_absolute_difference_as_percent_of_the_mean_size": 3.5, "mean_absolute_difference_in_changes_between_members_as_percent_of_their_mean_size": null}, "PBEsol against r²SCAN+rVV10": {"on_each_member's_sign": {"agree": 2, "disagree": 0}, "on_each_pair's_order": {"agree": 0, "disagree": 0, "too_close_to_tell": 1}, "mean_difference": 1.4, "mean_absolute_difference_as_percent_of_the_mean_size": 5.7, "mean_absolute_difference_in_changes_between_members_as_percent_of_their_mean_size": null}, "LDA against r²SCAN+rVV10": {"on_each_member's_sign": {"agree": 2, "disagree": 0}, "on_each_pair's_order": {"agree": 0, "disagree": 0, "too_close_to_tell": 1}, "mean_difference": 0.4, "mean_absolute_difference_as_percent_of_the_mean_size": 1.6, "mean_absolute_difference_in_changes_between_members_as_percent_of_their_mean_size": null}, "HSE06 against r²SCAN+rVV10": {"on_each_member's_sign": {"agree": 2, "disagree": 0}, "on_each_pair's_order": {"agree": 0, "disagree": 0, "too_close_to_tell": 1}, "mean_difference": -5.0, "mean_absolute_difference_as_percent_of_the_mean_size": 20.3, "mean_absolute_difference_in_changes_between_members_as_percent_of_their_mean_size": null}}}, {"quantity": "the polar phase's gap, in eV", "methods_and_checks": ["DFT, from structures that the learned potential PET-MAD proposed. Each semilocal functional has its own relaxations, and any other method is a single point on those of r²SCAN+rVV10. A film is a bulk cell, strained from its own composition's stress-free polar phase. The gap counts a defect's level. The nearest checks against measurements follow. The HSE06 gap, against a film of Hf0.5Zr0.5O2: 6% too high on 1 value (mark 10%). This met our marks."], "members": [{"member": "Hf0.5Zr0.5O2", "r²SCAN+rVV10": 4.21, "r²SCAN": 4.26, "PBEsol": 3.78, "LDA": 3.76, "HSE06": 5.36}, {"member": "HfO2", "r²SCAN+rVV10": 4.3, "r²SCAN": 4.37, "PBEsol": 3.87, "LDA": 3.84, "HSE06": 5.47}, {"member": "ZrO2", "note": "No value, as the polar phase relaxed to a structure nearer to the tetragonal phase."}], "agreement": {"margin": 0.03, "all methods": {"on_each_member's_sign": {"agree": 2, "disagree": 0}, "on_each_pair's_order": {"agree": 1, "disagree": 0}}, "r²SCAN against r²SCAN+rVV10": {"on_each_member's_sign": {"agree": 2, "disagree": 0}, "on_each_pair's_order": {"agree": 1, "disagree": 0}, "mean_difference": 0.06, "mean_absolute_difference_as_percent_of_the_mean_size": 1.4, "mean_absolute_difference_in_changes_between_members_as_percent_of_their_mean_size": 22.2}, "PBEsol against r²SCAN+rVV10": {"on_each_member's_sign": {"agree": 2, "disagree": 0}, "on_each_pair's_order": {"agree": 1, "disagree": 0}, "mean_difference": -0.43, "mean_absolute_difference_as_percent_of_the_mean_size": 10.1, "mean_absolute_difference_in_changes_between_members_as_percent_of_their_mean_size": 0.0}, "LDA against r²SCAN+rVV10": {"on_each_member's_sign": {"agree": 2, "disagree": 0}, "on_each_pair's_order": {"agree": 1, "disagree": 0}, "mean_difference": -0.455, "mean_absolute_difference_as_percent_of_the_mean_size": 10.7, "mean_absolute_difference_in_changes_between_members_as_percent_of_their_mean_size": 11.1}, "HSE06 against r²SCAN+rVV10": {"on_each_member's_sign": {"agree": 2, "disagree": 0}, "on_each_pair's_order": {"agree": 1, "disagree": 0}, "mean_difference": 1.16, "mean_absolute_difference_as_percent_of_the_mean_size": 27.3, "mean_absolute_difference_in_changes_between_members_as_percent_of_their_mean_size": 22.2}}}, {"quantity": "the barrier to uniform reversal across the cation planes, in meV per formula unit", "methods_and_checks": ["DFT, from structures that the learned potential PET-MAD proposed. Each semilocal functional has its own relaxations, and any other method is a single point on those of r²SCAN+rVV10. A film is a bulk cell, strained from its own composition's stress-free polar phase. A barrier is its top over the starting state, so it leaves out the larger climb from any lower structure on the way. Barriers have no measured values. The nearest checks against measurements follow, for r²SCAN+rVV10. The steepest slope of a uniform reversal's energy against its polarisation, on the route where it's least, against the coercive fields along c of (111) HfO2 films with Ce, Y or Zr: 7.7 times as large on 5 values (mark 50%). This missed our marks. Films switch by nuclei and moving walls."], "members": [{"member": "Hf0.5Zr0.5O2", "note": "Its own record lists a doubt. In LDA, the reversed state of the route across the cation planes relaxed to a structure nearer to the cubic phase.", "r²SCAN+rVV10": 176.0, "r²SCAN": 180.8, "PBEsol": 170.8, "HSE06": 194.3}, {"member": "HfO2", "r²SCAN+rVV10": 187.4, "r²SCAN": 192.7, "PBEsol": 180.5, "LDA": 185.5, "HSE06": 204.5}, {"member": "ZrO2", "note": "No value, as the polar phase relaxed to a structure nearer to the tetragonal phase."}], "agreement": {"margin": 2.0, "all methods": {"on_each_member's_sign": {"agree": 2, "disagree": 0}, "on_each_pair's_order": {"agree": 1, "disagree": 0}}, "r²SCAN against r²SCAN+rVV10": {"on_each_member's_sign": {"agree": 2, "disagree": 0}, "on_each_pair's_order": {"agree": 1, "disagree": 0}, "mean_difference": 5.05, "mean_absolute_difference_as_percent_of_the_mean_size": 2.8, "mean_absolute_difference_in_changes_between_members_as_percent_of_their_mean_size": 4.4}, "PBEsol against r²SCAN+rVV10": {"on_each_member's_sign": {"agree": 2, "disagree": 0}, "on_each_pair's_order": {"agree": 1, "disagree": 0}, "mean_difference": -6.05, "mean_absolute_difference_as_percent_of_the_mean_size": 3.3, "mean_absolute_difference_in_changes_between_members_as_percent_of_their_mean_size": 14.9}, "HSE06 against r²SCAN+rVV10": {"on_each_member's_sign": {"agree": 2, "disagree": 0}, "on_each_pair's_order": {"agree": 1, "disagree": 0}, "mean_difference": 17.7, "mean_absolute_difference_as_percent_of_the_mean_size": 9.7, "mean_absolute_difference_in_changes_between_members_as_percent_of_their_mean_size": 10.5}}}, {"quantity": "the barrier on the lowest free path found, in meV per formula unit", "methods_and_checks": ["DFT, from structures that the learned potential PET-MAD proposed. Each semilocal functional has its own relaxations, and any other method is a single point on those of r²SCAN+rVV10. A film is a bulk cell, strained from its own composition's stress-free polar phase. A barrier is its top over the starting state, so it leaves out the larger climb from any lower structure on the way. On a free path the rows of atoms needn't reverse in step, so its barrier depends on the cell's size. The main method is r²SCAN+rVV10. The other methods have only the saddle that is highest in the main one. Barriers have no measured values. The nearest checks against measurements follow, for r²SCAN+rVV10. The steepest slope of a uniform reversal's energy against its polarisation, on the route where it's least, against the coercive fields along c of (111) HfO2 films with Ce, Y or Zr: 7.7 times as large on 5 values (mark 50%). This missed our marks. Films switch by nuclei and moving walls."], "members": [{"member": "Hf0.5Zr0.5O2", "note": "Not every route had a reversed state to search towards.", "r²SCAN+rVV10": 52.9, "r²SCAN": 54.8, "PBEsol": 48.2, "LDA": 46.5, "HSE06": 55.5}, {"member": "HfO2", "note": "Its own record lists a doubt. r²SCAN+rVV10 found no saddle near the free path's top, which was only relaxed across PET-MAD's path, and wasn't relaxed in other functionals.", "r²SCAN+rVV10": 42.7, "HSE06": 40.1}, {"member": "ZrO2", "note": "No value, as the polar phase relaxed to a structure nearer to the tetragonal phase."}], "agreement": {"margin": 2.0, "all methods": {"on_each_member's_sign": {"agree": 2, "disagree": 0}, "on_each_pair's_order": {"agree": 1, "disagree": 0}}, "HSE06 against r²SCAN+rVV10": {"on_each_member's_sign": {"agree": 2, "disagree": 0}, "on_each_pair's_order": {"agree": 1, "disagree": 0}, "mean_difference": 0.0, "mean_absolute_difference_as_percent_of_the_mean_size": 5.4, "mean_absolute_difference_in_changes_between_members_as_percent_of_their_mean_size": 51.0}}}, {"quantity": "the polarisation that reverses across the cation planes, in μC/cm²", "methods_and_checks": ["DFT, from structures that the learned potential PET-MAD proposed. Each semilocal functional has its own relaxations, and any other method is a single point on those of r²SCAN+rVV10. A film is a bulk cell, strained from its own composition's stress-free polar phase. The nearest checks against measurements follow, for r²SCAN+rVV10. The polarisation by the tetragonal route, against spontaneous ones inferred from Y-doped HfO2 films: 12% off on 3 values (mark 20%). This met our marks. That polarisation, against √3 times the remanent one of (111) HfO2 films with Ce, Y or Zr: 2.1 times as large on 5 values (mark 20%); the changes are 46% off; 2 of 2 go the right way. This missed our marks. A remanent value counts only the part of a film that is polar and switches."], "members": [{"member": "Hf0.5Zr0.5O2", "note": "Its own record lists a doubt. In LDA, the reversed state of the route across the cation planes relaxed to a structure nearer to the cubic phase.", "r²SCAN+rVV10": 70.4, "r²SCAN": 70.6, "PBEsol": 71.1}, {"member": "HfO2", "r²SCAN+rVV10": 70.2, "r²SCAN": 70.5, "PBEsol": 70.4, "LDA": 72.9}, {"member": "ZrO2", "note": "No value, as the polar phase relaxed to a structure nearer to the tetragonal phase."}], "agreement": {"margin": 0.3, "all methods": {"on_each_member's_sign": {"agree": 2, "disagree": 0}, "on_each_pair's_order": {"agree": 0, "disagree": 0, "too_close_to_tell": 1}}, "r²SCAN against r²SCAN+rVV10": {"on_each_member's_sign": {"agree": 2, "disagree": 0}, "on_each_pair's_order": {"agree": 0, "disagree": 0, "too_close_to_tell": 1}, "mean_difference": 0.25, "mean_absolute_difference_as_percent_of_the_mean_size": 0.4, "mean_absolute_difference_in_changes_between_members_as_percent_of_their_mean_size": null}, "PBEsol against r²SCAN+rVV10": {"on_each_member's_sign": {"agree": 2, "disagree": 0}, "on_each_pair's_order": {"agree": 0, "disagree": 0, "too_close_to_tell": 1}, "mean_difference": 0.45, "mean_absolute_difference_as_percent_of_the_mean_size": 0.6, "mean_absolute_difference_in_changes_between_members_as_percent_of_their_mean_size": null}}}]}